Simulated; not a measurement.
{"formula": "Ba4SrAg5", "space_group": "P4/mmm", "property": "orbital make-up of the electronic states", "method": {"name": "r²SCAN, with Löwdin's projections of the states", "program": "our DFT code", "known_error": "In our tests on 61 crystals, our DFT code and VASP agreed within 0.05 eV on a centre and 1 point on a share nine times in ten, but another choice of orbitals often changes a share by 10 to 60% of itself, and typically moves a centre by 0.1 eV, or by 0.3 for an early metal's d and 0.7 for a metal's p."}, "notes": ["Our DFT code projects the states on free atoms' orbitals, made orthogonal by Löwdin's method, and our own script averages over energy, so counts and shares are approximate.", "A shell's centre is the mean energy of the middle 80% of its filled states, over all its element's atoms, and its marks are the means around their 10% and 90% points. Its count includes its share of the bonds, so a formally empty shell has one too.", "Energies are from the Fermi level, and states are counted down to −12 eV, or −17 for Ba 5p. A shell may have gaps between its marks, so its centre is a mean and needn't be a level. Weight in a distant band can pull a mark far out, and the centre too.", "Densities of states are of both spins, and are converged to about 5%, except beside narrow peaks and in dips. Those at the Fermi level are averaged over about 0.1 eV, so beside a steep edge they take in its tail.", "The rest of the states lies in shells that aren't named, such as most elements' outer s, or in no orbital, as between the atoms. Most metals' empty p shells aren't projected on, so their neighbours' counts and shares take in part of that weight.", "The empty d shells of Ba and Sr are projected on for the shares, and not for the counts.", "The d shells of Ba and Sr are wide enough to take in part of the neighbours' states, so their weight at the Fermi level can be too high.", "These states are calculated without spin–orbit coupling, which would split Ba 5p."], "values": {"filled_shells": {"Ba 5p": {"electrons_per_atom": 6.0, "centre_eV": -14.4, "lower_mark_eV": -14.7, "upper_mark_eV": -14.1}, "Ag 4d": {"electrons_per_atom": 9.9, "centre_eV": -4.89, "lower_mark_eV": -5.1, "upper_mark_eV": -4.7}}, "states_at_the_fermi_level_per_eV_per_atom": 0.89, "mean_states_per_eV_per_atom_in_ranges_from_the_fermi_level": {"−1.5 to 0 eV": 0.34, "−0.3 to 0 eV": 0.75, "0 to 0.3 eV": 0.93, "0 to 1.5 eV": 0.95}, "shares_at_the_fermi_level_percent": {"Ba 5d": 57, "Sr 4d": 10, "Ag 4d": 2, "the rest": 30}, "states_at_the_fermi_level_per_eV_per_atom_of_its_element": {"Ba 5d": 1.27, "Sr 4d": 0.93, "Ag 4d": 0.036}}, "structure": {"cell": {"a": 4.046, "c": 20.213}, "sites": [["Ba", "2g", 0, 0, 0.1951], ["Ba", "2g", 0, 0, 0.3983], ["Sr", "1a", 0, 0, 0], ["Ag", "1d", 0.5, 0.5, 0.5], ["Ag", "2h", 0.5, 0.5, 0.0878], ["Ag", "2h", 0.5, 0.5, 0.297]], "relaxed_in": "r²SCAN", "starting_structure": "a calculated one from the Alexandria database"}, "ground_state": {"method": "r²SCAN", "program": "our DFT code", "energy_above_hull_meV_per_atom": 45, "magnetic_order": "none"}, "notes_on_the_results": {"notes": ["Within 1.5 eV of the Fermi level the density of states, per eV and atom and averaged over about 0.1 eV, is highest (1.43) at +1.30 eV. Within 1.5 eV of the Fermi level it is lowest (0.081) at −1.40 eV."]}, "run_times": {"this_property": ["Our DFT code, r²SCAN single point with density of states, 2 runs (10 atoms, 243 k-points, 1,024-point k-mesh for the density of states): 33 to 37 s each on 16 vCPUs (AMD EPYC).", "Of these, the runs added for the analysis of the shells (methods run: r²SCAN) used 9.9 vCPU-minutes.", "Of these, the runs added for the analysis of the Fermi level (methods run: r²SCAN) used 8.8 vCPU-minutes.", "A calculation may also rest on runs that weren't added for it."]}}